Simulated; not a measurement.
{"film": "amorphous InGaZnO₄", "defect": "an oxygen vacancy", "method": "Plane-wave PAW DFT in VASP 6.6.1, with the potentials In_d, Ga_d_GW, Zn, O and H, at 450 eV, in a periodic amorphous cell of about 72 metal atoms, made self-consistent at the one k-point (¼, ¼, ¼). Each run begins with a rough one in PBEsol, which in a charged cell gives a BRMIX warning, as it starts from neutral atoms. Every run is a single point at a structure that r²SCAN relaxed in our DFT code, in a cell that a learned potential had quenched. A defect's structure is a minimum from a search about one site. It needn't be the lowest there, nor its charge the stable one. The cell has one defect for about 100 O, and a uniform background cancels any charge. Its O are matched to the perfect film's by the least movement, which also names any vacant site, and a distance from the defect is from the nearest of that site and its H. r²SCAN and LAK are meta-GGAs, and HSE06 is a screened hybrid. A quadrupole coupling, as NMR sees it, is C_Q = eQV_zz/h, where V_zz is the largest principal value in size of the electric field gradient at the nucleus, with the atoms at rest and no spin. η is that tensor's asymmetry, from 0 to 1, and near 1 the sign of C_Q means little. Q is 2.85783 for ²H, −25.58 for ¹⁷O, 772 for ¹¹⁵In, 107 for ⁷¹Ga and 122 for ⁶⁷Zn, in mb (Pyykkö, Mol. Phys. 116, 1328, 2018), the last good to 8%. The cores are frozen, so their polarisation is left out. The atoms described are any H, any hydroxyl's O, the nearest metal to any H on metal and, where electrons are trapped, the nearby metal or pair of metals whose spheres gain most s electrons in r²SCAN. Beside an H, those must also match the metals that hold the electrons in our DFT code. If that leaves no O or no metal, the most changed one is added, which is that within 4 Å whose 1s level the defect moves most, up or down. In, Ga and Zn count as bonded to O within 2.65, 2.35 and 2.5 Å, and to H within 2.45, 2.2 and 2.25, and H to O within 1.3.", "film's_making": "The film is modelled by 8 cubic, periodic and stoichiometric cells of 168 atoms, with no surface and no hydrogen of their own. A learned potential cooled each from a melt, at 10 K/ps from 1,900 to 700 K, at no pressure. r²SCAN relaxed the cells to zero pressure, though a cube keeps a shear stress of about 1 GPa, and aged them: it put a vacancy (neutral, and +2) or a proton at each O, or a hydride beside each metal atom, relaxed, undid that and relaxed again, and kept any form that was over 0.04 eV lower with no O–O or metal–metal bond. A wider search can still find lower ones. A sputtered or ALD film isn't made so, and its structure may differ.", "known_errors": "Against PySCF's r²SCAN with all electrons in 11 small molecules, the gradients at In, Ga and Zn were on average 10 to 12% too small with the usual potentials, and 2 to 4% with semicore ones, which free the next s and p shells. With either they were about 4% too small at O, and 3% too large at H. In four cells of amorphous InGaZnO₄, semicore potentials raised In's by 10%, Ga's by 9% and Zn's by 4%. No value here is corrected for that. In five defects' cells with the usual potentials, a cutoff of 600 eV or four k-points moved an element's in r²SCAN by under 1% on average. No larger cell was tried, and no second code has repeated a film.", "lab_check": "Against seven measured couplings of Zn, Ga and O in crystalline oxides and hydroxides, r²SCAN's median miss was 20%, which misses our bar of 15%, LAK's 20% and HSE06's 18%. r²SCAN's were 20 to 26% too small at three Ga, 43% at the one Zn, and up to 17% too large at three O. With semicore potentials, which we tried afterwards, its median miss was 18%. We found none at In or H, or in a film.", "series": "Quadrupole couplings: oxygen vacancies in amorphous InGaZnO₄", "cell": {"name": "cell 7, site 145", "atoms_with_no_defect": "In24 Ga24 Zn24 O96", "side_Å": 12.85, "film's_density_g/cm³": 5.84}, "charge": "+2", "metals_about_the_vacant_site_in_the_perfect_film": "In2Ga2", "atoms_within_4_Å_of_the_defect_or_described_below,_by_their_numbers_in_this_cell,_xyz_in_Å": "the vacant site: 0.00 0.00 0.00; Ga 45: -0.42 -0.93 -1.97; In 10: -0.45 -1.89 1.27; Ga 35: 1.56 1.04 1.39; O 113: -1.83 -0.46 1.65; O 102: -0.89 -2.28 -0.75; O 108: 0.05 0.73 -2.57; In 21: -2.66 0.29 -0.02; O 86: 0.90 -0.48 2.54; O 98: -0.01 1.92 1.95; O 138: 2.79 -0.17 0.43; O 156: 1.93 2.23 -0.12; Zn 58: 1.11 2.09 -1.81; O 153: -2.25 -0.37 -2.00; O 101: -2.10 2.32 -0.14; O 75: 1.28 -1.61 -2.43; Zn 67: 2.73 -1.53 -1.08; Zn 55: -0.83 0.60 3.17; O 145: 1.20 -3.00 1.69; Zn 52: -0.91 3.42 1.01", "about_this_form": ["The perfect film here is a lower form of the cell, to which the search for this defect led.", "The film doesn't go back once this defect is undone, so its changes include a lasting rearrangement."], "nuclei": [{"nucleus": "¹⁷O of atom 102", "is": "the most changed O within 4 Å", "neighbours_(and_how_many_O_each_metal_has)": "Ga at 1.87 Å (4 O), Ga at 1.92 Å (4 O), In at 2.11 Å (5 O)", "from_the_defect_Å": 2.56, "in_the_perfect_film": "Ga at 1.84 Å (4 O), Ga at 1.95 Å (5 O), In at 2.12 Å (6 O)", "moved_from_there_Å": 0.17, "in_the_perfect_film_in_r²SCAN": {"C_Q_MHz": 5.12, "η": 0.59}, "C_Q_MHz": {"r²SCAN": 6.55, "LAK": 6.18, "HSE06": 6.79}, "η": {"r²SCAN": 0.33, "LAK": 0.33, "HSE06": 0.33}}, {"nucleus": "⁷¹Ga of atom 45", "is": "the most changed metal within 4 Å", "neighbours": "O at 1.83, 1.87, 1.88 and 1.92 Å; nearest metal Zn at 2.89 Å", "from_the_defect_Å": 2.22, "in_the_perfect_film": "O at 1.89, 1.90, 1.92, 1.95 and 1.96 Å; nearest metal Zn at 2.97 Å", "moved_from_there_Å": 0.33, "in_the_perfect_film_in_r²SCAN": {"C_Q_MHz": 18.7, "η": 0.43}, "C_Q_MHz": {"r²SCAN": 56.6, "LAK": 56.5, "HSE06": 58.4}, "η": {"r²SCAN": 0.13, "LAK": 0.13, "HSE06": 0.14}}], "other_atoms_within_4_Å": {"columns": "the atom (and its neighbours), its distance from the defect in Å, C_Q in MHz in the perfect film in r²SCAN, the same here in r²SCAN, LAK and HSE06, and η here in r²SCAN", "rows": ["In 10 (5 O, was 6 O) 2.32 -216 -409 -405 -434 0.56", "Ga 35 (5 O, was 6 O) 2.34 -10.3 17.7 17.8 18.4 0.65", "O 113 (In2Zn, was In2GaZn) 2.51 -3.42 5.13 4.71 5.38 0.28", "O 108 (InGaZn2) 2.67 -1.71 2.67 2.63 -2.75 0.95", "In 21 (4 O, was 5 O) 2.67 91 184 182 195 0.88", "O 86 (InGa2Zn) 2.74 -2.93 -3.38 -3.26 -3.48 0.86", "O 98 (InGaZn2) 2.74 1.94 -2.96 -2.91 -3.00 0.81", "O 138 (InGaZn2) 2.82 -1.04 2.21 2.12 2.18 0.72", "O 156 (In2GaZn) 2.95 -1.34 1.39 1.34 1.37 0.71", "Zn 58 (4 O) 2.98 33.1 34.3 35.0 35.0 0.24", "O 153 (In2Ga) 3.03 4.11 4.46 4.27 4.59 0.17", "O 101 (InGaZn) 3.13 3.73 4.02 3.73 4.24 0.53", "O 75 (InGaZn2) 3.18 2.70 3.09 2.95 3.19 0.85", "Zn 67 (4 O) 3.31 -15.7 -14.7 -15.0 -15.4 0.31", "Zn 55 (6 O) 3.34 -12.3 -12.4 -12.7 -12.8 0.38", "O 145 (In2GaZn) 3.65 -2.62 -3.32 -3.08 -3.48 0.42", "Zn 52 (5 O) 3.68 22.1 21.3 21.8 21.3 0.25"]}, "run_times": ["r²SCAN ground state, with core levels and field gradients, in VASP, 2 runs (167 to 168 atoms): 545 to 652 s each on 16 vCPUs (AMD EPYC, Intel Xeon).", "LAK ground state, with core levels and field gradients, in VASP (167 atoms): 736 s on 16 vCPUs (Intel Xeon).", "HSE06 ground state, with core levels and field gradients, in VASP (167 atoms): 3,215 s on 16 vCPUs (AMD EPYC)."]}